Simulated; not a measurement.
{"formula": "Nb2Ir2SnSi", "space_group": "Pm", "property": "electric field gradients and quadrupole couplings", "method": {"name": "r²SCAN", "program": "dft", "known_error": "These runs use's own PAW data, which differ from the ground state's."}, "notes": ["The gradients are for atoms at rest. Vzz is the tensor's principal value of largest size. A coupling is the size of eQVzz/h, for the isotope's tabulated quadrupole moment Q (Stone, IAEA, INDC(NDS)-0833, 2021). A site's number counts its element's sites in the structure's order.", "Spin–orbit coupling is left out, which can move the gradients at and beside Ir and Sn. In our tests it moved some heavy elements' by next to nothing, and Bi's in Bi₂Se₃ by over half.", "The remaining notes are on the crystal's structure and ground state.", "In an intermetallic compound, boride, carbide or silicide of a transition metal, the gap in r²SCAN can be too wide as well as too narrow."], "caution": "Some of these results are doubtful; see the notes after them.", "structure": {"cell": {"a": 10.498, "b": 4.282, "c": 10.522, "beta": 109.45}, "sites": [["Nb", "1a", 0, 0, 0], ["Nb", "1a", 0.2432, 0, 0.7534], ["Nb", "1a", 0.4925, 0, 0.4867], ["Nb", "1a", 0.7508, 0, 0.2469], ["Nb", "1b", 0.1212, 0.5, 0.3643], ["Nb", "1b", 0.3693, 0.5, 0.1213], ["Nb", "1b", 0.6265, 0.5, 0.8762], ["Nb", "1b", 0.8677, 0.5, 0.621], ["Ir", "1a", 0.0012, 0, 0.2412], ["Ir", "1a", 0.2409, 0, 0.9995], ["Ir", "1a", 0.497, 0, 0.7476], ["Ir", "1a", 0.7358, 0, 0.4866], ["Ir", "1b", 0.1182, 0.5, 0.6341], ["Ir", "1b", 0.3682, 0.5, 0.3593], ["Ir", "1b", 0.6334, 0.5, 0.1306], ["Ir", "1b", 0.8802, 0.5, 0.8806], ["Sn", "1a", 0.498, 0, 0], ["Sn", "1a", 0.7474, 0, 0.7458], ["Sn", "1a", 0.9966, 0, 0.4961], ["Sn", "1b", 0.3682, 0.5, 0.6186], ["Si", "1a", 0.2462, 0, 0.2438], ["Si", "1b", 0.1199, 0.5, 0.8749], ["Si", "1b", 0.6211, 0.5, 0.3676], ["Si", "1b", 0.8748, 0.5, 0.1221]], "relaxed_in": "r²SCAN", "starting_structure": "a calculated one from the Open Quantum Materials Database"}, "values": {"sites": {"Nb1": {"Vzz_1e21_V_per_m2": -0.61, "asymmetry": 0.81, "isotope": "93Nb", "quadrupole_coupling_size_MHz": 4.73, "highest_NQR_line_MHz": 0.744}, "Nb2": {"Vzz_1e21_V_per_m2": 0.6, "asymmetry": 0.36, "isotope": "93Nb", "quadrupole_coupling_size_MHz": 4.65, "highest_NQR_line_MHz": 0.767}, "Nb3": {"Vzz_1e21_V_per_m2": -0.23, "asymmetry": 0.79, "isotope": "93Nb", "quadrupole_coupling_size_MHz": 1.74, "highest_NQR_line_MHz": 0.276}, "Nb4": {"Vzz_1e21_V_per_m2": -0.63, "asymmetry": 0.21, "isotope": "93Nb", "quadrupole_coupling_size_MHz": 4.89, "highest_NQR_line_MHz": 0.812}, "Nb5": {"Vzz_1e21_V_per_m2": 1.88, "asymmetry": 0.05, "isotope": "93Nb", "quadrupole_coupling_size_MHz": 14.6, "highest_NQR_line_MHz": 2.43}, "Nb6": {"Vzz_1e21_V_per_m2": 0.68, "asymmetry": 0.46, "isotope": "93Nb", "quadrupole_coupling_size_MHz": 5.26, "highest_NQR_line_MHz": 0.862}, "Nb7": {"Vzz_1e21_V_per_m2": 0.26, "asymmetry": 0.94, "isotope": "93Nb", "quadrupole_coupling_size_MHz": 2.02, "highest_NQR_line_MHz": 0.311}, "Nb8": {"Vzz_1e21_V_per_m2": -0.24, "asymmetry": 0.23, "isotope": "93Nb", "quadrupole_coupling_size_MHz": 1.87, "highest_NQR_line_MHz": 0.311}, "Ir1": {"Vzz_1e21_V_per_m2": 5.1, "asymmetry": 0.54, "Vzz_axis": "along c (along its bonds to Nb and Sn)", "isotope": "191Ir", "quadrupole_coupling_size_MHz": 101, "highest_NQR_line_MHz": 52.7}, "Ir2": {"Vzz_1e21_V_per_m2": 5.58, "asymmetry": 0.42, "Vzz_axis": "along its bonds to Nb and Sn", "isotope": "191Ir", "quadrupole_coupling_size_MHz": 110, "highest_NQR_line_MHz": 56.7}, "Ir3": {"Vzz_1e21_V_per_m2": 2.36, "asymmetry": 0.4, "Vzz_axis": "along its bonds to Nb and Sn", "isotope": "191Ir", "quadrupole_coupling_size_MHz": 46.5, "highest_NQR_line_MHz": 23.9}, "Ir4": {"Vzz_1e21_V_per_m2": -6.58, "asymmetry": 0.54, "Vzz_axis": "along b", "isotope": "191Ir", "quadrupole_coupling_size_MHz": 130, "highest_NQR_line_MHz": 67.9}, "Ir5": {"Vzz_1e21_V_per_m2": -2.57, "asymmetry": 0.16, "Vzz_axis": "towards a neighbouring Si", "isotope": "191Ir", "quadrupole_coupling_size_MHz": 50.6, "highest_NQR_line_MHz": 25.4}, "Ir6": {"Vzz_1e21_V_per_m2": 5.62, "asymmetry": 0.46, "Vzz_axis": "along its bonds to Nb and Sn", "isotope": "191Ir", "quadrupole_coupling_size_MHz": 111, "highest_NQR_line_MHz": 57.3}, "Ir7": {"Vzz_1e21_V_per_m2": -6.04, "asymmetry": 0.82, "Vzz_axis": "along its bonds to Nb and Si", "isotope": "191Ir", "quadrupole_coupling_size_MHz": 119, "highest_NQR_line_MHz": 66.0}, "Ir8": {"Vzz_1e21_V_per_m2": -6.87, "asymmetry": 0.91, "Vzz_axis": "at 18° to its shortest bond (to Si)", "isotope": "191Ir", "quadrupole_coupling_size_MHz": 136, "highest_NQR_line_MHz": 76.6}, "Sn1": {"Vzz_1e21_V_per_m2": -1.02, "asymmetry": 0.66}, "Sn2": {"Vzz_1e21_V_per_m2": 2.71, "asymmetry": 0.99}, "Sn3": {"Vzz_1e21_V_per_m2": 2.41, "asymmetry": 0.17}, "Sn4": {"Vzz_1e21_V_per_m2": 3.01, "asymmetry": 0.67}, "Si1": {"Vzz_1e21_V_per_m2": 0.37, "asymmetry": 0.97}, "Si2": {"Vzz_1e21_V_per_m2": -0.85, "asymmetry": 0.38}, "Si3": {"Vzz_1e21_V_per_m2": 0.77, "asymmetry": 0.79}, "Si4": {"Vzz_1e21_V_per_m2": 0.58, "asymmetry": 0.46}}}, "ground_state": {"method": "r²SCAN", "program": "dft", "energy_above_hull_meV_per_atom": 68, "magnetic_order": "none"}, "notes_on_the_results": {"notes": ["By Löwdin's projections in the DFT code, Ir4's d orbitals hold 7.96 electrons, and dxy + dx²−y² − (dxz + dyz)/2 − dz² is −0.01, with z along the axis of Vzz; Ir7's d orbitals hold 7.97 electrons, and dxy + dx²−y² − (dxz + dyz)/2 − dz² is 0.00, with z along the axis of Vzz; Ir8's d orbitals hold 7.98 electrons, and dxy + dx²−y² − (dxz + dyz)/2 − dz² is +0.01, with z along the axis of Vzz. These counts move charge from anions to cations, so they compare only between sites with like neighbours, and to about 0.03 electron. A positive imbalance makes Vzz more positive, but uneven p orbitals, which aren't counted, often outweigh it.", "The gradient at Ir1, Ir2, Ir3, Ir4, Ir5, Ir6, Ir7 and Ir8 is less sure than the known error says.", "Where the asymmetry is near 1, Vzz's sign and axis say little."]}, "run_times": {"this_property": ["r²SCAN single point with electric field gradients (24 atoms, 84 k-points): 2.2 min on 4 vCPUs (Intel Xeon).", "r²SCAN single point (24 atoms, 84 k-points): 44 s on 16 vCPUs (Intel Xeon).", "Together these used 21 vCPU-minutes."]}}